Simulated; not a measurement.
{"formula": "La6GeAs3Cl2", "space_group": "C2/m", "property": "Bader charges", "method": {"name": "r²SCAN+rVV10, with Bader's analysis of the density", "program": "our DFT code", "known_error": "In our tests on over 100 crystals, our DFT code's and VASP's mean charges of an element differed by 0.01 e in the median, and by about 0.3 e at most, in perchlorates, where our DFT code's match a calculation with all the electrons."}, "notes": ["A Bader charge is not an oxidation state: in a salt it's usually smaller, and in an alloy it also counts how the atoms share the space.", "Our own script averages the atoms' charges, and gives any maximum of the density on a bond between two like atoms of a non-metal or metalloid to those atoms.", "Electrons between the atoms, as in an electride, count as an atom's unless the density has a maximum there."], "structure": {"cell": {"a": 7.489, "b": 12.953, "c": 7.473, "beta": 109.44}, "sites": [["La", "4i", 0.2379, 0, 0.7411], ["La", "8j", 0.2487, 0.1622, 0.2595], ["Ge", "2a", 0, 0, 0], ["As", "2d", 0, 0.5, 0.5], ["As", "4h", 0, 0.1686, 0.5], ["Cl", "4g", 0, 0.3336, 0]], "relaxed_in": "r²SCAN+rVV10", "starting_structure": "a calculated one from the Alexandria database"}, "values": {"mean_charges_e": {"La": 1.54, "Ge": -1.95, "As": -1.8, "Cl": -0.94}, "mean_basin_volumes_Å3": {"La": 24.1, "Ge": 37.3, "As": 34.6, "Cl": 28.0}}, "ground_state": {"method": "r²SCAN+rVV10", "program": "our DFT code", "energy_above_hull_meV_per_atom": 0, "magnetic_order": "none"}, "run_times": {"this_property": ["Our DFT code, r²SCAN+rVV10 single point with Bader charges (12 atoms, 288 k-points): 33 s on 16 vCPUs (Intel Xeon)."]}}